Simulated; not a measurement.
{"film": "amorphous In–Ga–Zn oxide (In:Ga:Zn = 2:1:3)", "defect": "an added O₂ molecule", "series": "O₂ molecules in amorphous In–Ga–Zn oxide (In:Ga:Zn = 2:1:3), from site to site", "method": "Plane-wave PAW DFT in our DFT code, at the one k-point (¼, ¼, ¼) and at the film's own fixed lattice. r²SCAN found the structures, with the middle of a smooth cutoff at 330 eV in the searches and then at 540 eV. HSE06, DD-PBE0 and HISS are single points at those structures, at 510 eV. DD-PBE0 has 1/ε∞ = 0.26 of exact exchange, by the film's calculated ε∞, and HISS is a double range-separated hybrid. An even number of electrons was relaxed without spin, and then tested for a lower magnetic state in r²SCAN, but not in the hybrids. \"HSE06, relaxed\" is no single point, but has each structure converged again in HSE06. At each charge DFT relaxed starting structures about the site. Where a first round of those gave a form of the wanted sort, with an even number of electrons, a learned potential proposed more. The lowest form of that sort was taken, which needn't be the lowest in the cell. Where hops were searched, it then settled, step by step, into any lower minimum that it reaches with its charge kept, either over less than 0.2 eV or, if that minimum is no hop away, by a way no higher than its lowest hop. The film wasn't annealed about it. The two added O stay bonded: as a molecule at 0, a superoxide at −1 and a peroxide at −2. Unlike other even forms, the molecule was relaxed with spin, as a triplet, and has to keep at least 1.4 of its spin of 2 on its own atoms. Two separate added O may lie lower, and so may the charge −4, as two oxide ions. The first starts lay within about 3.5 Å of the chosen O, and were followed wherever they relaxed to. No dispersion correction was added, which would lower a molecule's energy in the film. Its turning and rattling are treated as harmonic vibrations, which is crude in a wide void. A hop moves the defect by over 1.5 Å, or changes which anions are bonded to each other. It keeps its charge all the way, and in r²SCAN has a barrier back of at least 0.15 eV. Ways on which the charge leaves for a band weren't aimed at, and don't count. A hop may only cross the void that it's in, and leaving that can take several times as much, so the lowest doesn't show how mobile it is. It starts beside its cell's widest void, so the barriers to leaving that are probably higher than those between narrower places. Only the triplet's moves to other voids were aimed at, and at most sites only to those in which the molecule has at least 1.6 of its spin. That shuts out narrow voids, and any where it shares its spin with the film's O. A way counts if it keeps 1.4 at every minimum, though it may have less at a saddle. Splitting, or bonding to the film's O as a singlet, may be easier. A hop's barrier is r²SCAN's highest saddle over the start, with no zero-point energy or correction for images. Where it has several, those within 0.1 eV of that one were tested too, and some lower ones, as where its prefactor is large. Its rate adds the waiting time over any of them that lengthens the wait by a quarter or more in some method. An untested one may still be the slowest. A rate is along that one way, and counts no time in any minimum but the start. A hop's end may fall further. A single hop may be undone, so these aren't the activation energies of diffusion. Climbing-image nudged elastic bands (NEBs) ran towards the likeliest neighbouring minima. A saddle was sought at each hump, and any that converged was relaxed down both sides, until saddles, or NEBs with no hump, joined the two ends, or a few rounds had run. The lowest hops found are given, with each sort of end in turn. Rates are from harmonic transition-state theory with quantum modes and no thermal expansion, times Skodje and Truhlar's tunnelling factor for a parabolic barrier. A prefactor is one saddle's rate divided by exp(−barrier/kT), so it includes the zero-point energy, which the barrier leaves out. Every method's rate has r²SCAN's prefactor, in which any other mode within 15 cm⁻¹ of zero counts as 15. The modes are the whole cell's, at the lower cutoff. Structures and charges are r²SCAN's. A way that was still unjoined after a few rounds of NEBs was dropped, unless those put it under every joined hop, in which case more were run. In, Ga and Zn count as bonded to O, F or N within 2.65, 2.35 and 2.5 Å, and to Cl within 0.35 more. Two anions are bonded within 2.1 Å, or 2.3 with Cl. A metal's count of O leaves out an added O₂. Its bond to O is broken or made if it passes that length by 0.15 Å on both sides.", "film's_making": "The film is modelled by 7 cubic, periodic and stoichiometric cells of 162 atoms, with no surface and no hydrogen of their own. A learned potential cooled each from a melt, at 10 K/ps from 1,900 to 700 K, at no pressure. 3 more of this film's cells were dropped for beginning to crystallise. r²SCAN relaxed the cells to zero pressure, though a cube keeps a shear stress of about 1 GPa, and aged them: it put a vacancy (neutral, and +2) or a proton at each O, or a hydride beside each metal atom, relaxed, undid that and relaxed again, and kept any form that was over 0.04 eV lower with no O–O or metal–metal bond. A wider search can still find lower ones. A sputtered or ALD film isn't made so, and its structure may differ.", "known_errors": "At 14 sites of seven such defects in two compositions, r²SCAN's search was repeated with about twice the starts and paths. Two, of F and Cl in an O's place, found lower starts and hadn't ended. Of the others' 14 lowest barriers, eight stayed within 0.05 eV, and six fell, by 3 to 23%, so a lower hop is often missed. Converged again in cells four times as large, in r²SCAN at the lower cutoff, 13 barriers moved by 0.06 eV (root mean square; 4% of their mean), and one of them by about 20%. Another, which moves 26 atoms, didn't converge there. At the same structures, 94 r²SCAN barriers, none of them O₂'s, differed in VASP by 0.05 eV (root mean square; 4% of their mean), and the oxide ion's by 9%. Against the RPA at the same structures, 131 barriers of F, Cl, N₂ and the oxide ion differed by 8% in r²SCAN, 4% in HSE06, 5% in DD-PBE0 and 14% in HISS (root mean squares, over their mean of 1.3 eV). These defects' prefactors weren't tested, and nor was the harmonic approximation.", "lab_check": "We know of no measured barrier or rate that is surely this defect's, so these values are unchecked.", "cell": {"atoms": "In24 Ga12 Zn36 O90", "side_Å": 12.56, "film's_density_g/cm³": 6.06}, "site": "cell 6, site 131, an O that was chosen beside its cell's widest void", "charges": [{"charge": "0", "start": {"it_is": "a triplet O₂ molecule", "bonds": ["O–O at 1.243 Å"], "its_anions": [{"atom": "O", "its_metals_(and_how_many_O_each_has)": "Zn at 2.36 Å (4 O), Zn at 2.43 Å (4 O)", "Bader_charge_e": -0.25, "spin": 0.67}, {"atom": "O", "its_metals_(and_how_many_O_each_has)": "Zn at 2.20 Å (5 O)", "Bader_charge_e": -0.16, "spin": 0.78}]}, "other_charges'_lowest_forms,_with_electrons_at_the_conduction_edge": {"−1": {"away_Å": 5.0, "over_this_start,_with_that_move_but_no_barrier_eV": {"r²SCAN": -0.66, "HSE06": -1.15, "DD-PBE0": -1.52, "HISS": -1.8, "HSE06, relaxed": -1.14}}, "−2": {"away_Å": 4.8, "over_this_start,_with_that_move_but_no_barrier_eV": {"r²SCAN": -1.51, "HSE06": -2.25, "DD-PBE0": -2.96, "HISS": -3.37, "HSE06, relaxed": -2.24}}}, "search": "12 relaxations at neighbouring places, 10 NEBs and 12 saddles, some of which may be the same", "hops": [{"hop": "O₂ moves to another place", "its_move_Å": 4.05, "saddles_on_the_way": 1, "film's_change": {"furthest_move": "O by 4.34 Å", "move_over_0.5_Å": "2 O"}, "saddle": {"its_unstable_mode_moves_most": "O", "bonds": ["O–O at 1.259 Å"], "its_anions": [{"atom": "O", "its_metals_(and_how_many_O_each_has)": "Ga at 2.17 Å (4 O)", "Bader_charge_e": -0.16, "spin": 0.8}, {"atom": "O", "its_metals_(and_how_many_O_each_has)": "Zn at 2.21 Å (4 O)", "Bader_charge_e": -0.22, "spin": 0.69}], "moving_O's_metals": "Zn at 2.21 Å (4 O)", "atoms_within_3.5_Å_of_the_moving_O_xyz": "O 0.00 0.00 0.00; O 0.02 -1.22 0.30; Zn 0.28 0.68 2.08; O 1.81 1.17 -1.34; Ga -1.30 -1.82 -1.32; O -0.97 -0.90 2.25; O 0.56 -1.89 -1.87; O 0.44 2.42 1.26; O -1.42 -0.31 -2.41; Zn 0.71 2.64 -0.77; In 0.78 0.01 -2.77; O 2.08 -0.17 1.99; Zn -2.67 -0.45 1.35; O -2.91 -1.23 -0.46; In 3.21 0.48 0.10; O -2.60 1.51 1.44", "imaginary_wavenumber_cm⁻¹": 88}, "end": {"it_is": "a triplet O₂ molecule", "bonds": ["O–O at 1.223 Å"], "its_anions": [{"atom": "O", "its_metals_(and_how_many_O_each_has)": "Zn at 2.29 Å (4 O)", "Bader_charge_e": -0.23, "spin": 0.7}, {"atom": "O", "its_metals_(and_how_many_O_each_has)": "In at 2.55 Å (6 O)", "Bader_charge_e": -0.05, "spin": 0.91}]}, "end_over_the_start_eV": {"r²SCAN": 0.14, "HSE06": -0.05, "DD-PBE0": -0.06, "HISS": -0.18, "HSE06, relaxed": -0.01}, "barrier_eV": {"r²SCAN": 0.97, "HSE06": 0.84, "DD-PBE0": 0.82, "HISS": 0.69}, "barrier's_range_across_methods": {"eV": 0.28, "percent_of_their_mean": 34}, "zero-point_change_eV": 0.01, "rates": {"100 °C": {"prefactor_THz": 77.0, "log10_of_the_rate_per_second": {"r²SCAN": 0.8, "HSE06": 2.6, "DD-PBE0": 2.8, "HISS": 4.5}, "range_in_decades": 3.8}, "250 °C": {"prefactor_THz": 95.0, "log10_of_the_rate_per_second": {"r²SCAN": 4.6, "HSE06": 5.9, "DD-PBE0": 6.0, "HISS": 7.3}, "range_in_decades": 2.7}, "400 °C": {"prefactor_THz": 100.0, "log10_of_the_rate_per_second": {"r²SCAN": 6.7, "HSE06": 7.8, "DD-PBE0": 7.8, "HISS": 8.8}, "range_in_decades": 2.1}}, "notes": ["At the saddle, relaxing in HSE06 led to another structure, with a move of 0.6 Å, so that has no value."]}], "barriers_of_the_other_hops_that_were_found,_in_r²SCAN_at_the_lower_cutoff_eV": [2.09], "notes": ["r²SCAN's search also met a minimum 0.12 eV under the start, with the defect 5.2 Å away and 2 of the atoms moved by over 0.5 Å.", "In r²SCAN, HSE06, DD-PBE0, HISS and relaxed HSE06, another charge's lowest form lies under the top of every hop that was found, so it may sooner change its charge in a film that has free electrons. Doing so in place may take more."]}], "note_on_the_runs": "A run of rough relaxations has up to four, with the time of all and the steps of the longest.", "run_times": ["rough r²SCAN relaxations of a search, in our DFT code, 3 runs (164 atoms): 1,544 to 2,138 s each on 8 vCPUs (Intel Xeon).", "rough r²SCAN bands, with their saddles and descents, in our DFT code, 10 runs (164 atoms): 275 to 9,082 s each on 8 vCPUs (Intel Xeon).", "r²SCAN saddle search and single point, in our DFT code (164 atoms): 670 s on 16 vCPUs (AMD EPYC).", "single points in HSE06, DD-PBE0, HISS, with the search for lower states, in our DFT code, 2 runs (164 atoms): 267 to 368 s each on one H100.", "HSE06 saddle search and single point, in our DFT code (164 atoms): 144 s on one H100.", "r²SCAN relaxation and single point, in our DFT code (164 atoms): 646 s on 16 vCPUs (AMD EPYC).", "HSE06 relaxation and single point, in our DFT code (164 atoms): 105 s on one H100.", "the whole cell's rough r²SCAN force constants, by finite differences, in our DFT code, 2 runs (164 atoms): 299 to 301 s each on one H100."]}